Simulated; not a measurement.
{"formula": "Cu2MgIn2S5", "space_group": "Cm", "property": "spin–orbit splittings at the band edges", "method": {"name": "r²SCAN with spin–orbit coupling", "program": "dft", "known_error": "In our tests on 11 semiconductors with no atom heavier than tellurium, r²SCAN's split-off energies were typically 5% under the measured ones (in Carrier and Wei, arXiv:cond-mat/0403409), while its gaps are usually too narrow, and its spin splittings have had only one test against measurement (Sakano et al., arXiv:1205.3005)."}, "notes": ["The bands, and so the gap, were made self-consistent with spin–orbit coupling, with no atom moved.", "Coordinates of k are in the reciprocal axes of the conventional cell.", "The remaining notes are on the crystal's structure and ground state.", "r²SCAN puts Cu's and Ag's filled d levels too high, so such a compound's gap is typically 0.6 to 1.1 eV too narrow, and can close."], "caution": "Some of these results are doubtful; see the notes after them.", "values": {"r²SCAN_gap_without_the_coupling_eV": 0.42, "r²SCAN_gap_with_the_coupling_eV": 0.41, "valence_top_at": "near k = (0.99, 0, 0)", "conduction_bottom_at": "Γ", "valence_spin_splitting_meV": 0, "valence_spin_splitting_coefficient_α_eV_Å": 0.09, "conduction_spin_splitting_meV": 0, "conduction_spin_splitting_coefficient_α_eV_Å": 0.06}, "structure": {"cell": {"a": 20.493, "b": 3.955, "c": 5.513, "beta": 105.53}, "sites": [["Cu", "2a", 0, 0, 0], ["Cu", "2a", 0.1955, 0, 0.1992], ["Mg", "2a", 0.4038, 0, 0.4138], ["In", "2a", 0.5959, 0, 0.6058], ["In", "2a", 0.7974, 0, 0.8161], ["S", "2a", 0.0982, 0, 0.3319], ["S", "2a", 0.2945, 0, 0.5333], ["S", "2a", 0.4983, 0, 0.7833], ["S", "2a", 0.6974, 0, 0.9842], ["S", "2a", 0.9038, 0, 0.1547]], "relaxed_in": "r²SCAN", "starting_structure": "a calculated one, made by putting other elements into a structure from the Materials Project or the Crystallography Open Database and relaxing it with the learned potential PET-OMat"}, "ground_state": {"method": "r²SCAN", "program": "dft", "energy_above_hull_meV_per_atom": 23, "magnetic_order": "none"}, "notes_on_the_results": {"notes": ["r²SCAN's gap with the coupling, 0.41 eV, is well under HSE06's with spin–orbit coupling, 1.25, which can make the spin splittings many times too large.", "Without the coupling, neither edge is a threefold level that lies clear of the other bands, so no split-off energy is given.", "Spins at the valence edge: the band's two branches lie within 1 meV of each other. Near the zone-boundary point k = (1, 0, 0) they part by 2αk, with a linear coefficient α of 0.09 eV Å along [0 1 0] and next to nothing across it. The spins keep mostly to one axis, roughly along [3 0 1]. Their component along it makes up 99% of their squared length, with each direction of k weighted by its splitting squared.", "Spins at the conduction edge: the band's two branches lie within 1 meV of each other. Near Γ they part by 2αk, with a linear coefficient α of 0.06 eV Å roughly across [0 0 1] and next to nothing along it. The spins turn the opposite way to k as k goes round the point, in Dresselhaus's pattern. Their component along any one axis makes up at most 63% of their squared length, with each direction of k weighted by its splitting squared."]}, "run_times": {"this_property": ["r²SCAN+SOC single point with band energies (10 atoms, 80 k-points, with a search for the band edges): 83 s on 16 vCPUs (AMD EPYC)."]}}